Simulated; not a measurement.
{"formula": "BiVO3", "space_group": "P2_1/c", "property": "a calculation that gave no result", "of": {"calculation": "magnetocrystalline anisotropy", "settings": {"functional": "r2SCAN", "self-consistent": false}}, "method": {"name": "magnetocrystalline anisotropy, for the crystal as relaxed in r²SCAN+U (U = 1 eV on V)", "program": "dft"}, "notes": ["The remaining notes are on the crystal's structure and ground state.", "In our tests on oxides, the gap in r²SCAN with a U missed measured ones by 0.5 eV on average, and was about as often too wide as too narrow.", "r²SCAN+U can choose the wrong magnetic order, or give one to a crystal that really has none.", "With a U, an order of the d orbitals can distort a crystal far more than it really does."], "caution": "The crystal's structure or ground state is in some doubt; see the notes after the results.", "structure": {"cell": {"a": 5.436, "b": 5.613, "c": 9.547, "beta": 124.39}, "sites": [["Bi", "4e", 0.2383, 0.0453, 0.7451], ["V", "2a", 0, 0, 0], ["V", "2d", 0.5, 0, 0.5], ["O", "4e", 0.1417, 0.2005, 0.4566], ["O", "4e", 0.2569, 0.7025, 0.4539], ["O", "4e", 0.3513, 0.0267, 0.2553]], "relaxed_in": "r²SCAN+U (U = 1 eV on V)", "starting_structure": "a calculated one from the Materials Project"}, "ground_state": {"method": "r²SCAN+U", "program": "dft", "energy_above_hull_meV_per_atom": 57, "magnetic_order": "antiferromagnetic"}, "notes_on_the_results": {"notes": ["The anisotropy is not settled, since the spins' response to spin–orbit coupling comes out unstable. An unstable response may be the method's fault, or the calculated collinear order may be no minimum.", "The remaining notes are on the crystal's structure and ground state.", "The crystal's relaxation began in space group Pnma with 20 atoms in the primitive cell, and didn't keep that symmetry.", "Another structure of this formula, one built by analogy with a form of BiCrO₃, in space group C2/c, lies 9 meV per atom below the crystal."]}, "run_times": {"this_calculation": ["r²SCAN single point with force-theorem magnetic anisotropy, stopped by an error, 3 runs (20 atoms, 40 k-points, spin-polarised): 22 to 77 s each on 16 vCPUs, summing to 2.7 min."]}}